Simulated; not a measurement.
{"formula": "SrCaRh2Ge2", "space_group": "P4mm", "property": "Bader charges", "method": {"name": "r²SCAN, with Bader's analysis of the density", "program": "our DFT code", "known_error": "In our tests on over 100 crystals, our DFT code's and VASP's mean charges of an element differed by 0.01 e in the median, and by about 0.3 e at most, in perchlorates, where our DFT code's match a calculation with all the electrons."}, "notes": ["Sites are numbered by element in the order of the structure's list, and are given only where an element's atoms differ by 0.05 e or more.", "A Bader charge is not an oxidation state: in a salt it's usually smaller, and in an alloy it also counts how the atoms share the space.", "Our own script averages the atoms' charges, and gives any maximum of the density on a bond between two like atoms of a non-metal or metalloid to those atoms.", "Electrons between the atoms, as in an electride, count as an atom's unless the density has a maximum there."], "values": {"mean_charges_e": {"Sr": 1.28, "Ca": 1.32, "Rh": -0.68, "Ge": -0.62}, "charges_of_unlike_sites_e": {"Ge1": -0.65, "Ge2": -0.58}, "mean_basin_volumes_Å3": {"Sr": 21.5, "Ca": 15.9, "Rh": 19.4, "Ge": 27.4}}, "structure": {"cell": {"a": 4.197, "c": 7.43}, "sites": [["Sr", "1a", 0, 0, 0], ["Ca", "1b", 0.5, 0.5, 0.3627], ["Rh", "2c", 0.5, 0, 0.6612], ["Ge", "1a", 0, 0, 0.4775], ["Ge", "1b", 0.5, 0.5, 0.8415]], "relaxed_in": "r²SCAN", "starting_structure": "a calculated one from the Open Quantum Materials Database"}, "ground_state": {"method": "r²SCAN", "program": "our DFT code", "energy_above_hull_meV_per_atom": 26, "magnetic_order": "none"}, "run_times": {"this_property": ["Our DFT code, r²SCAN single point with Bader charges (6 atoms, 648 k-points): 29 s on 4 vCPUs (AMD EPYC)."]}}